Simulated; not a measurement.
{"formula": "BaSrNF", "space_group": "R3m", "property": "Seebeck coefficient against doping and temperature", "of": {"carriers": "holes"}, "method": {"name": "Boltzmann equation at a constant relaxation time, on HSE06's bands with spin–orbit coupling, as our own script fitted them to its levels and r²SCAN's", "program": "The DFT code and BoltzTraP2 26.3.1", "known_error": "In our only tests with gaps over 1 eV in r²SCAN, on three oxides and TiCoSb, whose gaps reach 2.2 eV, it fell short of all 14 measured coefficients, typically by a third."}, "notes": ["BoltzTraP2 interpolated the bands from 155 k-points that symmetry leaves distinct, and misses further points near the edges by about 2 meV.", "Each mass is that of one parabolic band with as many holes and the same conductivity or Seebeck coefficient.", "The values without an axis are for grains of all orientations side by side.", "While one sign of carrier conducts, the coefficient depends on how the relaxation time changes with energy, and not on its length. The second set of values has scattering in proportion to the density of states, which in doped crystals missed measurements by more, nearly always falling short, and sometimes had the wrong sign.", "Doping only moves the Fermi level in the static crystal's bands, which is crude at 10²¹ per cm³. Phonon drag and polarons are left out, and whether the crystal can be so doped or so heated isn't calculated.", "The remaining notes are on the crystal's structure and ground state.", "The gap in r²SCAN is typically 20 to 30% too narrow, by our tests."], "caution": "Some of these results are doubtful; see the notes after them.", "structure": {"cell": {"a": 3.795, "c": 19.904}, "sites": [["Ba", "3a", 0, 0, 0], ["Sr", "3a", 0, 0, 0.1864], ["N", "3a", 0, 0, 0.5921], ["F", "3a", 0, 0, 0.776]], "relaxed_in": "r²SCAN", "starting_structure": "a calculated one from the Alexandria database"}, "values": {"net_doping_per_cm3": [1e+18, 1e+19, 1e+20, 1e+21], "seebeck_coefficient_microvolt_per_K": {"300 K": [846, 648, 449, 249], "600 K": [889, 691, 492, 293], "900 K": [915, 717, 519, 320]}, "seebeck_coefficient_with_scattering_by_density_of_states_microvolt_per_K": {"300 K": [830, 632, 434, 236], "600 K": [890, 692, 494, 296], "900 K": [935, 737, 539, 341]}, "seebeck_coefficient_by_axis_microvolt_per_K": {"a": {"300 K": [846, 648, 449, 249], "600 K": [888, 690, 492, 292], "900 K": [914, 716, 518, 319]}, "c": {"300 K": [848, 650, 452, 255], "600 K": [912, 714, 516, 318], "900 K": [937, 740, 541, 342]}}, "conductivity_over_relaxation_time_1e18_per_ohm_m_s": {"300 K": [0.0032, 0.032, 0.32, 3.1], "600 K": [0.0021, 0.021, 0.21, 2.0], "900 K": [0.0016, 0.016, 0.16, 1.5]}, "conductivity_over_relaxation_time_by_axis_1e18_per_ohm_m_s": {"a": {"300 K": [0.0046, 0.046, 0.46, 4.5], "600 K": [0.003, 0.03, 0.3, 2.9], "900 K": [0.0023, 0.023, 0.22, 2.2]}, "c": {"300 K": [0.00031, 0.0031, 0.03, 0.29], "600 K": [0.00023, 0.0023, 0.023, 0.22], "900 K": [0.00019, 0.0019, 0.019, 0.19]}}, "fermi_level_below_the_valence_band_top_eV": {"300 K": [-0.21, -0.15, -0.09, -0.02], "600 K": [-0.46, -0.34, -0.22, -0.1], "900 K": [-0.72, -0.54, -0.36, -0.18]}, "conductivity_mass_in_electron_masses": {"300 K": [8.8, 8.8, 8.8, 9.1], "600 K": [13, 13, 13, 14], "900 K": [18, 18, 18, 18]}, "seebeck_mass_in_electron_masses": {"300 K": [15, 15, 15, 14], "600 K": [11, 11, 11, 10], "900 K": [8.7, 8.7, 8.7, 8.6]}, "highest_power_factor_over_relaxation_time_1e10_W_per_m_K2_s": {"300 K": 19, "600 K": 17, "900 K": 16}, "doping_at_that_power_factor_per_cm3": {"300 K": 1e+21, "600 K": 1e+21, "900 K": 1e+21}, "seebeck_coefficient_at_that_power_factor_microvolt_per_K": {"300 K": 249, "600 K": 293, "900 K": 320}, "gap_of_these_bands_eV": 2.79}, "ground_state": {"method": "r²SCAN", "program": "dft", "energy_above_hull_meV_per_atom": 16, "magnetic_order": "none"}, "notes_on_the_results": {"notes": ["The holes are so heavy that they may hop rather than move in bands, which the calculation assumes.", "The bands are r²SCAN's, corrected by a fit to HSE06's own levels at 58 k-points. Near the edges the fit misses a point that is left out of it by about 2 meV, on average.", "The bands have a gap of 2.79 eV, against a gap of 2.22 eV in r²SCAN with spin–orbit coupling.", "Within 0.3 eV of their top, the valence bands have maxima at a point near k = (0.33, 0.34, 0.3) (2 valleys, in one spin–orbit branch), at the zone-boundary point k = (0, 0.5, 1) (3 valleys, in one spin–orbit branch, 0.02 eV lower), at a point near k = (0.33, 0.34, 0.07) (2 valleys, in one spin–orbit branch, 0.02 eV lower), at a point near k = (0, 0.35, 1.06) (6 valleys, in one spin–orbit branch, 0.11 eV lower) and further off at other points. Here k is in the reciprocal axes of the conventional cell. Valleys with a barrier of under 15 meV between them count as one. Where the coupling parts the spins, a valley that is named for a point may lie beside it.", "The highest power factor is sought among the dopings of 10¹⁷ to 10²¹ per cm³ that give the coefficient the carriers' own sign, and leave the Fermi level within 0.5 eV of the gap. At 300, 600 and 900 K it is still rising at one of those limits."]}, "run_times": {"this_property": ["r²SCAN+SOC single point with band energies, 4 runs (4 atoms, 108 k-points): from 11 s (bands at 10 k-points) to 26 s (bands at 58 k-points) on 4 vCPUs (Intel Xeon), summing to 71 s.", "r²SCAN+SOC single point with band energies (4 atoms, 108 k-points, bands at 115 k-points): 21 s on 16 vCPUs (Intel Xeon).", "Gaussian-process model of a hybrid's correction to the bands, 3 runs: 1 to 2 s each on 4 vCPUs (AMD EPYC), summing to 5 s.", "HSE06+SOC single point with band energies, 2 runs (4 atoms, 64 k-points, light settings): 29 s (bands at 28 k-points) and 88 s (bands at 20 k-points) on 16 vCPUs.", "BoltzTraP2, band interpolation and Boltzmann transport (4 atoms, 8 bands, 155 irreducible k-points): 8 s on 4 vCPUs (AMD EPYC).", "BoltzTraP2, band interpolation and search for valleys (4 atoms, 8 bands, 155 irreducible k-points): 4 s on 4 vCPUs (AMD EPYC).", "Together these used 43 vCPU-minutes."]}}